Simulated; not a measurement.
{"formula": "V", "space_group": "Pm-3n", "property": "Bader charges", "method": {"name": "r²SCAN, with Bader's analysis of the density", "program": "our DFT code", "known_error": "In our tests on over 100 crystals, our DFT code's and VASP's mean charges of an element differed by 0.01 e in the median, and by about 0.3 e at most, in perchlorates, where our DFT code's match a calculation with all the electrons."}, "notes": ["Sites are numbered by element in the order of the structure's list, and are given only where an element's atoms differ by 0.05 e or more.", "A Bader charge is not an oxidation state: in a salt it's usually smaller, and in an alloy it also counts how the atoms share the space.", "Our own script averages the atoms' charges, and gives any maximum of the density on a bond between two like atoms of a non-metal or metalloid to those atoms.", "Electrons between the atoms, as in an electride, count as an atom's unless the density has a maximum there."], "caution": "The crystal's structure or ground state is in some doubt; see the notes after the results.", "values": {"mean_charges_e": {"V": 0.0}, "charges_of_unlike_sites_e": {"V1": -0.21, "V2": 0.07}, "mean_basin_volumes_Å3": {"V": 13.5}}, "structure": {"cell": {"a": 4.764}, "sites": [["V", "2a", 0, 0, 0], ["V", "6c", 0.25, 0, 0.5]], "relaxed_in": "r²SCAN", "starting_structure": "a calculated one from the Alexandria database"}, "ground_state": {"method": "r²SCAN", "program": "our DFT code", "energy_above_hull_meV_per_atom": 41, "magnetic_order": "antiferromagnetic"}, "notes_on_the_results": {"notes": ["The remaining notes are on the crystal's structure and ground state.", "The crystal lies 41 meV per atom above another structure of this formula, a measured one (COD 4302557) in space group Im-3m.", "DFT often gives a metal weak moments that the real one lacks, so this one's may not be real."]}, "run_times": {"this_property": ["Our DFT code, r²SCAN single point with Bader charges (8 atoms, 864 k-points, spin-polarised): 66 s on 4 vCPUs (AMD EPYC)."]}}